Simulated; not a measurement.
{"title": "The residual resistivity of Al3Ni (space group Pnma) with a long-range order of 0.00", "composition, at.%": {"Al": 75.0, "Ni": 25.0}, "the perfect crystal": "Al3Ni (space group Pnma), Pnma (62)", "series": ["The residual resistivity of Al3Ni (space group Pnma) as it loses its order", "The residual resistivity of aluminides with a long-range order of about 0"], "method": "The Kubo–Greenwood formula, summed by our own script on the levels and velocities of plane-wave PAW DFT in VASP 6.6.1, in r²SCAN, PBEsol and LDA, all on structures that PBEsol relaxed at 400 eV on 2×2×2 k-points. Each method has one self-consistent run on each cell, on 8 other inequivalent k-points, at 400 eV, with a Gaussian smearing of 0.1 eV and the PBE PAW datasets Al and Ni. These cells have no spin, since PBEsol, begun with parallel moments, had kept none over 0.15 μB by the end of its relaxation, though its iterations can lose weak ones. A periodic cell conducts perfectly by itself, so each one's conductivity, as a mean over directions, was summed with an added scattering rate η of 0.1 to 0.5 eV (a Lorentzian's half width), and fitted to 1/(ρ + aη) + cη. The result is the cells' mean ρ, and the extrapolation is our own. The atoms are at rest, so it leaves out phonons, as well as grain boundaries, surfaces, spin–orbit coupling and localisation beyond the cell.", "structures found by": "Three supercells of different shapes each had 144 Al and 48 Ni sites. In each, 36 random atoms of each element swapped places. The long-range order is 1 less the shares of each element's sites that hold the other, so that 0 is random. Each cell was shaken and relaxed on the learned potential PET-MAD, and PBEsol then relaxed its atoms and its cell. The disorder is frozen in, and wasn't annealed. We didn't calculate whether the crystal would hold so much, or would hold it in this form, so a real film may instead have other defects, clusters or a second phase.", "our tests": "We compared about 680 of our results with about 3 defects for each 100 sites, in PBEsol, with the dilute limit by another method and program, which they needn't match exactly. In hosts with ample carriers, about 530 defects with no spin gave a median of 0.99 times that limit, with four fifths between 0.78 and 1.22 times, and all between 0.3 and 2.5. Another 70 weak scatterers, whose limit is under 5 µΩ·cm, gave 0.8 to 2.3 times, and 34 that were run with spin 0.2 to 1.9. In semimetals and other hosts with few carriers, 46 gave 0.1 to 3.3 times. That leaves out the cases that we call unresolved and ten whose guests lay in another place, and no larger amount was compared. The functionals share these errors, so their spread is no bound on them.", "lab check": "This method narrowly passed its lab check on crystals. r²SCAN (or PBEsol, for three with moments) was off by a factor of 1.32 on average, where our limit for passing is 1.35, against the measured residual resistivities of 21 crystals with 2 to 26% of vacancies or solutes. It gave 0.6 to 1.3 times the measured value, but 3.5 times for one nitride whose perfect crystal is unstable. It put in the right order all ten pairs that differ only in amount, and whose measured values differ by over 20%. None had interstitials or exchanged atoms, and none was of NiAl, TiN, Ru, Mo, Rh or Ir.", "doubts": ["Some of these results are doubtful; see the notes after them."], "results": {"r²SCAN": {"the residual resistivity, in µΩ·cm": 86.7, "the same from each cell alone, µΩ·cm": [79.3, 91.7, 89.0], "the same from η of 0.2 to 0.6 eV, µΩ·cm": 88.9, "states at the Fermi level, per eV and atom": 0.32, "the perfect crystal's states there": 0.26, "energy over the perfect crystal, eV per atom": 0.163}, "PBEsol": {"the residual resistivity, in µΩ·cm": 79.0, "the same from each cell alone, µΩ·cm": [74.9, 83.9, 78.1], "the same from η of 0.2 to 0.6 eV, µΩ·cm": 81.1, "states at the Fermi level, per eV and atom": 0.34, "the perfect crystal's states there": 0.28, "energy over the perfect crystal, eV per atom": 0.158}, "LDA": {"the residual resistivity, in µΩ·cm": 77.2, "the same from each cell alone, µΩ·cm": [73.7, 82.5, 75.4], "the same from η of 0.2 to 0.6 eV, µΩ·cm": 79.4, "states at the Fermi level, per eV and atom": 0.34, "the perfect crystal's states there": 0.28, "energy over the perfect crystal, eV per atom": 0.162}}, "the methods' range, as % of their mean": 12, "each element's rough share of the states at the Fermi level within the atoms' spheres, in r²SCAN, %": {"Al": 34, "Ni": 66}, "the relaxed cells, in PBEsol": {"density, g/cm³": 3.93, "the perfect crystal's density, g/cm³": 4.03, "swelling over the perfect crystal with as many sites, % by volume (unsure by 0.5 points or more)": 2.4, "the largest principal strain of any cell against the perfect crystal, at equal volumes, % (unsure by up to 2 points)": 8.8, "rms move of the atoms from their sites, Å": 1.2, "shortest and typical distance from an atom of the first element to the nearest of the second, Å": {"Ni–Ni": [2.37, 2.62], "Ni–Al": [2.26, 2.37], "Al–Al": [2.49, 2.66]}}, "the first cell": {"vectors, Å": [[12.359, -0.226, 0.484], [-0.521, 0.404, -14.416], [-0.241, 15.888, -0.418]], "atoms, Å": [["Al", -0.03, 2.81, -5.31], ["Al", 0.68, 3.22, -7.91], ["Al", 0.4, 0.77, -9.39], ["Al", 3.19, 4.3, -8.48], ["Al", 4.87, 7.33, -6.04], ["Al", 4.57, 4.71, -6.15], ["Al", 1.86, 0.48, -7.24], ["Al", 5.4, 6.01, -8.54], ["Al", 3.87, 2.17, -7.15], ["Al", 2.25, 6.12, -5.14], ["Al", 0.23, 3.19, -0.56], ["Al", 1.37, 4.1, -3.42], ["Al", 1.1, 15.89, -3.31], ["Al", 0.91, 5.88, -14.19], ["Al", 3.99, 3.91, -3.67], ["Al", 5.06, 8.17, -1.55], ["Al", 4.19, 15.42, -4.12], ["Al", 4.69, 3.37, -1.01], ["Al", 2.35, 7.53, -1.5], ["Al", 2.42, 2.28, -1.9], ["Al", 4.2, 6.61, -3.42], ["Al", 2.68, 1.73, -4.64], ["Al", 0.03, 5.94, -2.0], ["Al", 4.01, 5.8, -0.46], ["Al", 1.01, 1.57, -11.88], ["Al", 1.74, 4.11, -10.65], ["Al", 5.15, 2.95, -13.04], ["Al", 4.37, 7.88, -11.39], ["Al", 4.96, 4.53, -10.94], ["Al", 1.31, 6.61, -9.02], ["Al", 3.64, 1.91, -11.22], ["Al", 5.6, 6.35, -13.27], ["Al", 2.76, 5.89, -12.34], ["Al", 6.32, 0.55, -12.14], ["Al", 2.35, 3.24, -13.56], ["Al", -0.06, 6.36, -11.42], ["Al", -0.11, 10.04, -5.15], ["Al", 0.43, 9.41, -8.71], ["Al", 1.69, 8.11, -6.83], ["Al", 5.69, 11.92, -9.67], ["Al", 4.21, 15.31, -7.07], ["Al", 3.61, 8.35, -8.74], ["Al", 4.61, 12.34, -7.26], ["Al", 2.56, 10.57, -7.32], ["Al", 5.75, 15.52, -10.05], ["Al", 1.98, 13.5, -7.21], ["Al", 5.32, 9.77, -7.09], ["Al", 1.81, 8.36, -10.93], ["Al", -0.45, 14.63, -7.92], ["Al", 1.11, 11.41, -3.05], ["Al", 0.32, 8.52, -2.78], ["Al", 3.78, 11.6, -4.3], ["Al", 3.33, 15.65, -1.63], ["Al", 5.17, 9.19, -4.2], ["Al", 4.22, 13.04, -1.83], ["Al", 1.3, 0.64, -0.15], ["Al", 3.69, 10.39, -1.88], ["Al", 6.0, 13.59, -4.97], ["Al", 6.17, 11.45, -2.77], ["Al", 2.39, 9.23, -4.45], ["Al", 0.33, 13.83, -1.71], ["Al", 1.63, 14.5, -13.86], ["Al", -0.27, 10.27, -11.25], ["Al", 0.27, 12.25, -13.18], ["Al", 0.44, 8.39, -13.21], ["Al", 2.69, 10.91, -10.03], ["Al", 3.14, 12.14, -13.69], ["Al", 2.74, 15.3, -11.49], ["Al", 3.21, 8.83, -13.64], ["Al", 4.83, 13.45, -11.92], ["Al", 4.61, 14.89, -14.2], ["Al", 4.52, 10.56, -11.89], ["Al", 1.54, 9.93, -0.44], ["Al", -0.01, 14.44, -11.52], ["Al", 3.64, 13.68, -9.52], ["Al", 5.63, 2.01, -5.04], ["Al", 6.71, 3.67, -7.56], ["Al", 8.02, 4.18, -5.13], ["Al", 11.38, 7.14, -6.53], ["Al", 10.28, 1.56, -8.69], ["Al", 10.59, 3.83, -6.36], ["Al", 7.49, 7.01, -4.56], ["Al", 8.46, 1.99, -6.83], ["Al", 11.54, 4.92, -8.62], ["Al", 9.0, 5.75, -7.5], ["Al", 5.98, 0.94, -0.8], ["Al", 6.71, 3.15, -2.91], ["Al", 7.32, 3.65, -0.44], ["Al", 10.31, 7.55, -1.24], ["Al", -0.04, 0.15, -5.16], ["Al", 10.38, 3.68, -1.52], ["Al", 8.49, 1.26, -1.46], ["Al", 11.89, 5.32, -4.21], ["Al", 9.24, 5.65, -2.83], ["Al", 11.08, 1.27, -2.6], ["Al", 8.82, 1.76, -4.2], ["Al", 6.54, 5.93, -2.0], ["Al", 8.56, 5.9, -0.14], ["Al", 5.39, 2.3, -9.42], ["Al", 7.61, 4.74, -9.9], ["Al", 9.14, 3.95, -13.37], ["Al", 10.4, 8.04, -11.36], ["Al", 10.36, 4.26, -10.99], ["Al", 8.13, 2.55, -11.35], ["Al", 10.65, 6.29, -13.46], ["Al", 8.39, 6.37, -11.83], ["Al", 10.96, 2.11, -12.35], ["Al", 7.28, 11.89, -7.21], ["Al", 7.33, 7.9, -7.95], ["Al", 9.65, 15.75, -6.51], ["Al", 10.08, 8.31, -8.65], ["Al", -0.27, 11.9, -6.98], ["Al", 6.93, 15.84, -5.9], ["Al", 0.53, 12.44, -9.59], ["Al", 9.75, 12.71, -7.75], ["Al", 10.0, 10.0, -6.6], ["Al", 8.56, 10.53, -9.12], ["Al", 7.64, 15.1, -8.27], ["Al", 10.39, 13.28, -5.12], ["Al", 5.97, 10.23, -0.17], ["Al", 8.13, 12.18, -4.41], ["Al", 7.62, 8.76, -2.47], ["Al", 7.93, 12.68, -0.78], ["Al", 10.24, 8.07, -4.1], ["Al", 10.35, 12.58, -2.24], ["Al", 0.53, 13.63, -4.7], ["Al", 8.72, 15.03, -3.88], ["Al", 10.71, 10.04, -2.12], ["Al", 7.81, 9.64, -5.15], ["Al", 6.5, 14.42, -2.34], ["Al", 9.86, 15.08, -1.05], ["Al", 6.0, 9.26, -9.78], ["Al", 6.84, 11.82, -12.63], ["Al", 6.69, 8.7, -12.4], ["Al", 7.9, 13.22, -10.33], ["Al", 9.81, 12.5, -13.54], ["Al", 10.4, 12.08, -10.57], ["Al", 8.41, 16.01, -10.85], ["Al", 8.83, 10.26, -11.83], ["Al", 11.07, 15.21, -13.34], ["Al", 10.79, 9.79, -13.72], ["Al", 8.65, 9.81, -0.17], ["Al", 7.78, 14.28, -12.91], ["Al", 10.17, 14.72, -9.37], ["Ni", 2.29, 3.79, -5.93], ["Ni", 3.83, 0.31, -8.87], ["Ni", 0.38, 7.71, -5.0], ["Ni", 3.18, 6.35, -7.43], ["Ni", 2.36, 2.22, -9.25], ["Ni", 0.61, 5.52, -6.99], ["Ni", 5.98, 5.13, -4.22], ["Ni", 4.6, 1.72, -2.77], ["Ni", -0.36, 2.95, -10.39], ["Ni", 0.33, 4.19, -12.58], ["Ni", 2.95, 0.73, -13.21], ["Ni", 3.43, 6.15, -10.05], ["Ni", 1.64, 11.71, -5.43], ["Ni", 2.07, 15.34, -5.51], ["Ni", 3.69, 13.57, -5.52], ["Ni", 12.09, 11.31, -0.54], ["Ni", 2.12, 12.21, -1.03], ["Ni", 2.46, 13.77, -3.24], ["Ni", 1.45, 14.6, -9.45], ["Ni", 1.92, 10.42, -12.34], ["Ni", 2.05, 12.96, -11.5], ["Ni", 6.06, 1.09, -7.33], ["Ni", 9.45, 3.78, -8.7], ["Ni", 11.81, 1.05, -6.69], ["Ni", 7.73, 1.92, -9.08], ["Ni", 6.78, 5.86, -6.55], ["Ni", 9.74, 5.86, -5.14], ["Ni", 6.85, 0.65, -3.21], ["Ni", 10.22, 3.65, -3.91], ["Ni", 7.06, 7.84, -0.33], ["Ni", 6.94, 4.53, -12.45], ["Ni", 9.15, 0.53, -12.74], ["Ni", 10.52, 1.67, -0.24], ["Ni", 8.18, 8.38, -10.33], ["Ni", 7.38, 2.15, -13.59], ["Ni", 6.25, 6.62, -10.74], ["Ni", 9.79, 6.22, -9.81], ["Ni", 5.97, 11.23, -5.28], ["Ni", 8.24, 13.86, -6.14], ["Ni", 11.06, 10.77, -8.59], ["Ni", 9.03, 7.86, -6.31], ["Ni", 10.04, 10.75, -4.35], ["Ni", 11.1, 14.68, -3.15], ["Ni", 7.48, 15.2, -0.3], ["Ni", 8.5, 10.99, -2.35], ["Ni", 11.18, 0.36, -10.71], ["Ni", 8.96, 8.22, -13.38], ["Ni", 9.82, 14.1, -11.65]]}, "notes_on_the_results": {"doubts": ["In the relaxation up to 85% of a cell's atoms on sites moved by over 0.6 Å, so the lattice has partly rebuilt itself, and the name says only how it began.", "A cell changed its shape by 9%, which a film's surroundings might not allow."]}, "run_times": ["relaxations with the learned potential PET-MAD, and not DFT, 4 runs (192 atoms): 55 to 1,608 s each on 4 vCPUs (AMD EPYC).", "PBEsol test for moments, in VASP, 4 runs (192 atoms): 874 to 1,445 s each on 32 vCPUs (AMD EPYC).", "PBEsol relaxation, in VASP, 6 runs (192 atoms): 336 to 3,331 s each on 32 vCPUs (AMD EPYC, Intel Xeon).", "r²SCAN single point with optical matrix elements, in VASP, 6 runs (192 atoms): 1,375 to 3,461 s each on 32 vCPUs (AMD EPYC, Intel Xeon).", "PBEsol single point with optical matrix elements, in VASP, 6 runs (192 atoms): 749 to 2,311 s each on 32 vCPUs (AMD EPYC, Intel Xeon).", "LDA single point with optical matrix elements, in VASP, 6 runs (192 atoms): 1,078 to 1,735 s each on 32 vCPUs (AMD EPYC, Intel Xeon)."]}